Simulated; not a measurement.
{"formula": "Na2CaUO4", "space_group": "P2/m", "property": "effective masses", "method": {"name": "r²SCAN+U without spin–orbit coupling or phonons, as the bare bands' conductivity masses, averaged over each edge's carriers at 300 K", "program": "The DFT code and BoltzTraP2 26.3.1"}, "notes": ["A carrier's mass is the harmonic mean over directions.", "The distance to the next band is the least at one k-point, among the states within 0.1 eV of the edge.", "A density-of-states mass is that of one band with both spins which would hold as many carriers.", "The moments are held in their order, which a real crystal may have lost at 300 K. Another order, even of nearly the same energy, can halve or double a heavy mass.", "Values are capped at 50 mₑ. A heavier mass is only rough, and the interpolation's noise can make it far too light.", "These masses can depend strongly on the U, and with the same U two codes differed by a quarter in one of our tests. Real carriers in such a crystal may hop as small polarons, which are left out.", "In reality an actinide's 5f bands are much changed by spin–orbit coupling and by correlation, which are left out, so the figures for any edge that is made of them are only a rough guide.", "Coordinates of k are in the reciprocal axes of the conventional cell.", "The remaining notes are on the crystal's structure and ground state.", "The ground state's moments on uranium are the spins alone, without the orbital moments that spin–orbit coupling brings. The real moments on uranium, and their order, may be quite different, or they may vanish.", "In our tests on UO₂, CeO₂ and CeF₃, the gap in r²SCAN+U was about 1 to 3 eV too narrow (against the measured gaps in Chen and Kaltsoyannis, J. Phys. Chem. C 126, 11426, 2022; Lukens et al., Chemical Science, 2023; and Itoh et al., Journal of Luminescence, 2009).", "With spin–orbit coupling a gap in r²SCAN+U is usually too narrow, so it needn't be nearer the real one than the gap without.", "r²SCAN+U can choose the wrong magnetic order, or give one to a crystal that really has none."], "caution": "Some of these results are doubtful; see the notes after them.", "values": {"electron_mass_mₑ": 4.6, "electron_masses_by_direction_mₑ": {"at 4° from c": 2.5, "along b": 5.2, "at 4° from the normal to the bc plane": 17}, "electron_density_of_states_mass_mₑ": 6.3, "effective_density_of_conduction_states_at_300_K_per_cm3": 3.9e+20, "conduction_bottom_at": "zone-boundary point k = (0.5, 0.5, 0)", "distance_to_the_next_conduction_band_of_its_spin_eV": 0.0, "distance_to_the_conduction_bottom_of_the_other_spin_eV": 0.28, "hole_mass_mₑ": 7.8, "hole_masses_by_direction_mₑ": {"along b": 2.9, "along c": 26, "normal to the bc plane": "over 50"}, "hole_density_of_states_mass_mₑ": 8.2, "effective_density_of_valence_states_at_300_K_per_cm3": 5.9e+20, "valence_top_at": "Γ", "distance_to_the_next_valence_band_of_its_spin_eV": 0.51, "distance_to_the_valence_top_of_the_other_spin_eV": 2.81}, "structure": {"cell": {"a": 5.814, "b": 3.505, "c": 5.933, "beta": 108.96}, "sites": [["Na", "1a", 0, 0, 0], ["Na", "1f", 0, 0.5, 0.5], ["Ca", "1e", 0.5, 0.5, 0], ["U", "1g", 0.5, 0, 0.5], ["O", "2m", 0.2888, 0, 0.743], ["O", "2n", 0.2783, 0.5, 0.2696]], "relaxed_in": "r²SCAN+U (U = 1 eV on uranium)", "starting_structure": "a calculated one from the Alexandria database"}, "ground_state": {"method": "r²SCAN+U", "program": "dft", "energy_above_hull_meV_per_atom": 29, "magnetic_order": "ferromagnetic", "kind_of_order_is_decided_in_this_method": false}, "notes_on_the_results": {"notes": ["Holes, whose edge lies at Γ: 2.89 mₑ along b, 26.5 along c and 8500 normal to the bc plane, with a harmonic mean of 7.81. Their density-of-states mass, that of one band with both spins which would hold as many carriers as all their valleys do, is 8.22 mₑ. At the edge's own wavevector, the next band of its spin lies 0.62 eV lower. Among the states within 0.1 eV of the edge, that vertical distance falls to about 0.51 eV. The other spin's edge lies about 2.81 eV lower.", "HSE06 puts the conduction bottom at Γ, so the electrons' masses may differ from these.", "The remaining notes are on the crystal's structure and ground state.", "The magnetic order is undecided, since the lowest states are too close to rank with confidence."], "on_the_method": {"known_error": "We have no test on magnets or on bands as narrow as its electrons' and holes', whose masses depend strongly on the functional and the U, and whose real carriers often hop as small polarons."}}, "run_times": {"this_property": ["r²SCAN+U single point with band energies, 6 runs (8 atoms, 360 k-points, spin-polarised): from 11 s (bands at 1 k-point) to 52 s (bands at 320 k-points) on 16 vCPUs, summing to 3.0 min.", "BoltzTraP2, band interpolation and Boltzmann transport (8 atoms, 6 bands, 649 irreducible k-points): 9 s on 4 vCPUs (Intel Xeon).", "Together these used 48 vCPU-minutes."]}}